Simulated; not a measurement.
{"formula": "Sn5O2(PO4)2", "space_group": "P-1", "property": "surface energy and band edges", "of": {"face": "(1 1 0)", "termination": "O, with Sn at 0.81 Å beneath it as cut"}, "method": {"name": "r²SCAN on a slab, with HSE06 for the band edges that are marked so", "program": "dft", "known_error": "In our tests on ten faces, ionisation energies were on average 0.4 eV off in HSE06 and 0.8 in r²SCAN, and up to 1.1 and 1.7 too low (MgO), and seven faces' affinities 0.3 and 0.4 eV off on average, and up to 0.9 and 1.2; the surface energy is untested."}, "notes": ["The band edges are the crystal's own, and leave out the face's states in the gap.", "The cut isn't flat, but goes round some atoms.", "The slab is bare and stoichiometric. A learned potential (PET-OMat) chose its cut and starting positions, from which r²SCAN relaxed it, with its middle held. A reconstruction may have been missed.", "The values leave out spin–orbit coupling.", "The remaining notes are on the crystal's structure and ground state.", "The gap in r²SCAN is typically 20 to 30% too narrow, by our tests."], "caution": "Some of these results are doubtful; see the notes after them.", "values": {"surface_energy_J_per_m2": 0.23, "ionisation_energy_eV": 5.66, "electron_affinity_eV": 2.63, "ionisation_energy_hse06_eV": 5.96, "electron_affinity_hse06_eV": 2.42, "gap_at_face_eV": 2.78, "empty_surface_states_below_conduction_bottom_eV": 0.25, "tensile_surface_stress_averaged_over_directions_N_per_m": -0.2, "outer_atoms_move_out_from_slab_middle_A": {"O": -0.91}}, "structure": {"cell": {"a": 7.209, "b": 7.233, "c": 12.994, "alpha": 88.56, "beta": 86.54, "gamma": 61.73}, "sites": [["Sn", "2i", -0.0023, 0.3064, 0.3349], ["Sn", "2i", 0.062, 0.7664, 0.3684], ["Sn", "2i", 0.1964, 0.194, 0.8819], ["Sn", "2i", 0.325, 0.6928, 0.1249], ["Sn", "2i", 0.4432, 0.7828, 0.6414], ["P", "2i", 0.0617, 0.8029, 0.8954], ["P", "2i", 0.4768, 0.2385, 0.6223], ["O", "2i", 0.061, 0.7084, 0.212], ["O", "2i", 0.0792, 0.7089, 0.0062], ["O", "2i", 0.1112, 0.6266, 0.8172], ["O", "2i", 0.1154, 0.9093, 0.6494], ["O", "2i", 0.1673, 0.025, 0.1144], ["O", "2i", 0.2232, 0.8839, 0.8808], ["O", "2i", 0.3194, 0.4737, 0.6134], ["O", "2i", 0.3473, 0.7908, 0.3051], ["O", "2i", 0.3582, 0.1197, 0.6655], ["O", "2i", 0.4105, 0.8519, 0.4824]], "relaxed_in": "r²SCAN", "starting_structure": "a calculated one from the Materials Project", "slab": {"atoms": 102, "thickness_A": 18.6, "surface_cell": {"a": 7.41, "b": 12.99, "gamma": 92.0}}}, "ground_state": {"method": "r²SCAN", "program": "dft", "energy_above_hull_meV_per_atom": 0, "magnetic_order": "none"}, "notes_on_the_results": {"notes": ["Relaxing moves O atoms by up to 1.4 Å, so the values are of a face that has rearranged, and may no longer end as it was cut.", "The surface stress isn't converged with thickness: a thinner slab gives 0.0 N/m.", "The cut breaks 2.1 Sn–O (2.24 Å) bonds per nm², besides 6.2 Sn–O (2.80 to 3.00 Å) contacts, for the two new faces together."]}, "run_times": {"this_property": ["The learned potential PET-OMat, first guess at the structure, which DFT may not use (34 atoms): 24 s on 4 vCPUs (Intel Xeon).", "The learned potential PET-OMat, screening and relaxations of candidate slabs, 3 runs (at most 128 atoms): from 1.8 min (1 face) to 14 min (12 faces) on 16 vCPUs (AMD EPYC), summing to 20 min.", "r²SCAN relaxation in a fixed cell, 6 runs (cell with vacuum): from 26 s (34 atoms, 9 k-points, 8 steps) to 1.7 min (102 atoms, 6 k-points, 7 steps) on 16 vCPUs, summing to 6.6 min.", "r²SCAN single point (68 atoms, 6 k-points, cell with vacuum): 3 s on one H100 GPU.", "r²SCAN single point, 3 runs (34 atoms): from 21 s (4 k-points, cell with vacuum) to 67 s (24 k-points) on 4 vCPUs, summing to 2.1 min.", "r²SCAN single point, 8 runs: from 12 s (34 atoms, 18 k-points) to 50 s (102 atoms, 6 k-points, cell with vacuum) on 16 vCPUs (AMD EPYC), summing to 3.2 min.", "r²SCAN single point with band energies, 4 runs: from 14 s (34 atoms, 18 k-points, bands at 1 k-point) to 1.8 min (102 atoms, 6 k-points, bands at 17 k-points, cell with vacuum) on 16 vCPUs (AMD EPYC), summing to 4.3 min.", "r²SCAN single point with band energies (34 atoms, 12 k-points, bands at 1 k-point): 23 s on 4 vCPUs (AMD EPYC).", "HSE06 single point with band energies (34 atoms, 12 k-points, bands at 5 k-points): 49 s on 16 vCPUs (AMD EPYC).", "HSE06 single point, 3 runs (cell with vacuum): from 28 s (34 atoms, 4 k-points) to 63 s (68 atoms, 2 k-points) on 16 vCPUs (AMD EPYC), summing to 2.5 min.", "Together these used 10 vCPU-hours and 3 s of an H100.", "These runs were for 3 cuts of its faces together."]}}